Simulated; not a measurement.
{"formula": "HfZrZn2Al", "space_group": "Amm2", "property": "Bader charges", "method": {"name": "r²SCAN, with Bader's analysis of the density", "program": "our DFT code", "known_error": "In our tests on over 100 crystals, our DFT code's and VASP's mean charges of an element differed by 0.01 e in the median, and by about 0.3 e at most, in perchlorates, where our DFT code's match a calculation with all the electrons."}, "notes": ["Sites are numbered by element in the order of the structure's list, and are given only where an element's atoms differ by 0.05 e or more.", "A Bader charge is not an oxidation state: in a salt it's usually smaller, and in an alloy it also counts how the atoms share the space.", "Our own script averages the atoms' charges, and gives any maximum of the density on a bond between two like atoms of a non-metal or metalloid to those atoms.", "Electrons between the atoms, as in an electride, count as an atom's unless the density has a maximum there.", "The values leave out spin–orbit coupling."], "values": {"mean_charges_e": {"Hf": 1.06, "Zr": 1.1, "Zn": -0.96, "Al": -0.25}, "charges_of_unlike_sites_e": {"Zn1": -1.0, "Zn2": -0.92}, "mean_basin_volumes_Å3": {"Hf": 16.8, "Zr": 16.4, "Zn": 18.0, "Al": 18.3}}, "structure": {"cell": {"a": 3.122, "b": 4.243, "c": 13.227}, "sites": [["Hf", "2a", 0, 0, 0], ["Zr", "2a", 0, 0, 0.2336], ["Zn", "2b", 0.5, 0, 0.4185], ["Zn", "2b", 0.5, 0, 0.8179], ["Al", "2b", 0.5, 0, 0.6161]], "relaxed_in": "r²SCAN", "starting_structure": "a calculated one from the Open Quantum Materials Database"}, "ground_state": {"method": "r²SCAN", "program": "our DFT code", "energy_above_hull_meV_per_atom": 36, "magnetic_order": "none"}, "run_times": {"this_property": ["Our DFT code, r²SCAN single point with Bader charges (5 atoms, 960 k-points): 31 s on 4 vCPUs (AMD EPYC)."]}}